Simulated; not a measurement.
{"formula": "RhNbO4", "space_group": "C2/m", "property": "orbital make-up of the electronic states", "method": {"name": "r²SCAN, with Löwdin's projections of the states", "program": "our DFT code", "known_error": "In our tests on 61 crystals, our DFT code and VASP agreed within 0.05 eV on a centre and 1 point on a share nine times in ten, but another choice of orbitals often changes a share by 10 to 60% of itself, and typically moves a centre by 0.1 eV, or by 0.3 for an early metal's d and 0.7 for a metal's p."}, "notes": ["Our DFT code projects the states on free atoms' orbitals, made orthogonal by Löwdin's method, and our own script averages over energy, so counts and shares are approximate.", "A shell's centre is the mean energy of the middle 80% of its filled states, over all its element's atoms, and its marks are the means around their 10% and 90% points. Its count includes its share of the bonds, so a formally empty shell has one too.", "What a shell has below the lowest energy that is counted, as in the 2s bands of N, O and F, is left out, so its count can be short.", "Energies are from the valence-band top, and states are counted down to −12 eV. A shell may have gaps between its marks, so its centre is a mean and needn't be a level. Weight in a distant band can pull a mark far out, and the centre too.", "The shares of the highest filled and the lowest empty state are means over any states that are degenerate with them. Those within 0.3 eV can differ, since a flatter band nearby can outweigh that state.", "The rest of the states lies in shells that aren't named, such as most elements' outer s, or in no orbital, as between the atoms. Most metals' empty p shells aren't projected on, so their neighbours' counts and shares take in part of that weight.", "The remaining notes are on the crystal's structure and ground state.", "In our tests on compounds of Rh, Ir, Pd, Pt or Au with oxygen or a halogen, the gap in r²SCAN was typically 30 to 50% narrower than HSE06's, which may itself be too wide."], "caution": "The crystal's structure or ground state is in some doubt; see the notes after the results.", "values": {"filled_shells": {"Rh 4d": {"electrons_per_atom": 7.2, "centre_eV": -2.57, "lower_mark_eV": -6.7, "upper_mark_eV": -0.4}, "Nb 4d": {"electrons_per_atom": 2.6, "centre_eV": -5.15, "lower_mark_eV": -6.9, "upper_mark_eV": -1.8}, "O 2p": {"electrons_per_atom": 4.8, "centre_eV": -4.44, "lower_mark_eV": -6.8, "upper_mark_eV": -2.0}}, "shares_within_0.3_eV_of_the_valence_band_top_percent": {"Rh 4d": 63, "O 2p": 32, "Nb 4d": 3, "the rest": 2}, "shares_within_0.3_eV_of_the_conduction_band_bottom_percent": {"Rh 4d": 66, "O 2p": 16, "Nb 4d": 6, "the rest": 13}, "shares_of_the_highest_filled_state_percent": {"Rh 4d": 62, "O 2p": 34, "Nb 4d": 2, "the rest": 2}, "shares_of_the_lowest_empty_state_percent": {"Rh 4d": 63, "O 2p": 17, "Nb 4d": 11, "the rest": 10}}, "structure": {"cell": {"a": 12.48, "b": 3.949, "c": 6.67, "beta": 108.1}, "sites": [["Rh", "4i", 0.2044, 0, 0.3182], ["Nb", "4i", 0.1044, 0, 0.7272], ["O", "4i", 0.0523, 0, 0.3614], ["O", "4i", 0.1454, 0, 0.0076], ["O", "4i", 0.2605, 0, 0.6412], ["O", "4i", 0.3662, 0, 0.3058]], "relaxed_in": "r²SCAN", "starting_structure": "a calculated one from the Alexandria database"}, "ground_state": {"method": "r²SCAN", "program": "our DFT code", "energy_above_hull_meV_per_atom": 55, "magnetic_order": "none"}, "notes_on_the_results": {"notes": ["The remaining notes are on the crystal's structure and ground state.", "The crystal lies 55 meV per atom above another structure of this formula, one from our own calculations in space group P-42_1m."]}, "run_times": {"this_property": ["Our DFT code, r²SCAN single point with density of states (12 atoms, 196 k-points, 2,025-point k-mesh for the density of states): 34 s on 16 vCPUs (AMD EPYC)."]}}